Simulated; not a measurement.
{"formula": "V6WCr", "space_group": "Cmmm", "property": "relaxed structure and formation energy", "method": {"name": "r²SCAN", "program": "dft", "known_error": "On magnetic metals in our tests, it missed measured formation enthalpies by 0.08 eV per atom and volumes by 2% on average. Its competing phases and elements may have used any of our builds. Put on one zero, their energies agreed within 0.13 meV per atom in nine of ten, but about one magnetic run in fifty ended in another state."}, "notes": ["A learned potential took the relaxation's first steps, and DFT finished it. No distortion of lower symmetry was looked for, except any that an order of spins or orbitals brings, so the crystal may be unstable against one.", "The values with spin–orbit coupling rest on a further run, with no atom moved and the spins started along c. All the others leave it out.", "The hull is built from a list of measured and predicted phases of these elements, in the same method. Most of those were relaxed by a learned potential and then loosely by DFT, which in a few left the potential's cell as it was.", "In our tests the cohesive energies of 22 transition metals missed by 0.4 eV per atom on average, and a compound carries its elements' errors in proportion.", "The states at the Fermi level are averaged over about 0.1 eV.", "A label such as V1 counts that element's sites, in the structure's order.", "The formation energy is relative to bcc V, bcc W and antiferromagnetic bcc Cr.", "Our list of phases has no other structure of this formula, so none was compared.", "r²SCAN puts the magnetic metals Cr, Fe and Co too low in energy beside many of their compounds, so one that has been made can seem unstable, most of all where that element is among its competing phases. In our tests, the formation energies of CoSb, Co₂P, Zr₂Co, HfCo₂, FeGe, FeSi and Cr₃Si lay about 0.1 to 0.2 eV per atom above measured ones, but those of Pt's alloys with Cr or Fe (CrPt₃, FePt, FePt₃ and Fe₃Pt) lay about as far below.", "r²SCAN can give a metal moments that are too large, or that the real one lacks, and can choose the wrong order."], "values": {"formation_energy_eV_per_atom": 0.005, "energy_above_hull_meV_per_atom": 34, "cohesive_energy_eV_per_atom": 4.93, "band_gap_eV": 0.0, "states_at_fermi_level_per_eV_per_atom": 1.22, "unenhanced_sommerfeld_coefficient_mJ_per_K2_per_mol_of_atoms": 2.88, "density_g_per_cm3": 8.36, "volume_Å3_per_atom": 13.44, "magnetic_order": "antiferromagnetic", "kind_of_order_is_decided_in_this_method": true, "net_moment_μB_per_formula_unit": 0.0, "formation_energy_with_spin_orbit_eV_per_atom": 0.007, "band_gap_with_spin_orbit_eV": 0.0, "states_at_fermi_level_with_spin_orbit_per_eV_per_atom": 1.24, "dimensions_of_bonding": 3, "is_polar": false, "nearest_neighbours_Å": {"V–Cr": 2.56, "V–V": 2.57, "V–W": 2.6}, "neighbours": {"V1": "10 V (4 at 2.58 and 6 at 3.00 Å), 2 W at 2.61 Å and 2 Cr at 2.61 Å", "V2": "2 Cr at 2.56 Å, 10 V at 2.57 to 3.06 Å and 2 W at 2.60 Å", "V3": "10 V (8 at 2.57 to 2.64 and 2 at 3.00 Å), 2 Cr at 2.98 Å and 2 W at 3.01 Å", "W": "12 V (4 at 2.60, 4 at 2.61 and 4 at 3.01 Å) and 2 Cr at 3.00 Å", "Cr": "12 V (4 at 2.56, 4 at 2.61 and 4 at 2.98 Å) and 2 W at 3.00 Å"}, "lowest_mixture_of_other_formulas": [{"formula": "V9W", "space_group": "P2_1/m", "share_of_atoms": 0.714, "formation_energy_eV_per_atom": -0.027, "structure_is_by_analogy": true}, {"formula": "V2W", "space_group": "P-3m1", "share_of_atoms": 0.161, "formation_energy_eV_per_atom": -0.06, "structure_is_from": "Alexandria"}, {"formula": "Cr", "share_of_atoms": 0.125}], "energy_above_that_mixture_meV_per_atom": 34}, "structure": {"cell": {"a": 5.993, "b": 8.537, "c": 4.204}, "sites": [["V", "4e", 0.25, 0.25, 0], ["V", "4h", 0.2552, 0, 0.5], ["V", "4j", 0, 0.2524, 0.5], ["W", "2a", 0, 0, 0], ["Cr", "2b", 0.5, 0, 0]], "relaxed_in": "r²SCAN", "before_relaxation": {"source": "a calculated one from the Alexandria database", "space_group": "Cmmm", "cell": {"a": 6.029, "b": 8.541, "c": 4.216}, "sites": [["V", "4e", 0.25, 0.25, 0], ["V", "4h", 0.2584, 0, 0.5], ["V", "4j", 0, 0.2509, 0.5], ["W", "2a", 0, 0, 0], ["Cr", "2b", 0.5, 0, 0]]}}, "run_times": {"relaxation_and_ground_state": ["The learned potential PET-OMat, first guess at the structure, which DFT may not use (8 atoms): 8 s on 4 vCPUs (AMD EPYC).", "r²SCAN single point, 18 runs (8 atoms): from 8 s (288 k-points, light settings) to 74 s (288 k-points, spin-polarised, light settings) on 4 vCPUs (AMD EPYC), summing to 7.6 min.", "r²SCAN single point, 8 runs (spin-polarised): from 15 s (16 atoms, 144 k-points, light settings) to 49 s (16 atoms, 432 k-points) on 16 vCPUs (AMD EPYC), summing to 3.3 min.", "r²SCAN relaxation, 9 runs: from 11 s (8 atoms, 441 k-points, 6 steps) to 58 s (16 atoms, 200 k-points, spin-polarised, 6 steps) on 16 vCPUs (AMD EPYC), summing to 5.2 min.", "r²SCAN single point (8 atoms, 256 k-points, spin-polarised, light settings): 78 s on 4 vCPUs (AMD EPYC).", "r²SCAN single point with band energies (16 atoms, 432 k-points, bands at 197 k-points, spin-polarised): 56 s on 16 vCPUs (AMD EPYC).", "r²SCAN single point with density of states (16 atoms, 108 k-points, 864-point k-mesh for the density of states, spin-polarised): 29 s on 16 vCPUs (AMD EPYC).", "r²SCAN+SOC single point with density of states (16 atoms, 108 k-points, 864-point k-mesh for the density of states): 2.1 min on 16 vCPUs (AMD EPYC).", "Together these used 3.8 vCPU-hours."]}}